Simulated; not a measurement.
{"step": "SiH2I2* → SiHI2* + H*", "covered_by": "CH*, 8 in the cell, or 6.4 a nm²", "face": "tetragonal WSi₂(112)", "about": "Part of a network of reactions for the thermal atomic layer deposition of WSi2 on itself. The slab was cut from the crystal at rev-vdW-DF2's lattice (a = 3.226, c = 7.858 Å), and is 8.4 Å thick, with its lowest 57% of atoms held and Si outermost. In rev-vdW-DF2 it had the lowest surface energy of 19 endings of 9 low-index faces that aren't polar, each in its smallest cell, at chemical potentials midway between those of the film's equilibria with its two neighbouring solids. In rev-vdW-DF2's tests of this slab with Cl, CO and an adatom, a finer k-mesh than the energies' moved an energy of adsorption by up to 0.005 eV (0.3%), a wider cell (where the site was the same) by 0.04 eV (2.4%), and more held layers by 0.09 eV (5.5%), where the percentages are of those energies' mean size. Its outer atoms shift off their symmetric places, in patterns that lie within 0.02 eV a cell of one another. The film is taken to be this form of the crystal, though it may grow in another, or be amorphous.", "method": "Plane-wave PAW DFT in our DFT code. rev-vdW-DF2 made the structures and vibrations, from starts that learned potentials proposed, and r²SCAN+rVV10, optB88-vdW and RPBE are single points on those structures. optB88-vdW is close kin to rev-vdW-DF2, so their agreement shows little. RPBE has no dispersion, so it binds large fragments too weakly, to the slab and to each other. A star marks what is adsorbed. Energies are electronic, with no zero-point energy unless they say so. PET-MAD ran with D3 dispersion. The slab is W24Si60, with its lowest 48 atoms held, in a cell of 1.24 nm² by 27.5 Å, with a dipole correction. Its k-mesh is 2×2 shifted for structures and 3×3 for energies, which are extrapolated from a Gaussian smearing of 0.2 eV. Each energy had a search for lower electronic states. rev-vdW-DF2's also tested for a magnet, and the other methods have spin only where it found one. In a bond or a structure the slab's atoms are marked (s) and the layer's (l), and z is from the slab's highest atom under the layer alone. Atoms count as bonded within 1.22 times the sum of their covalent radii plus 0.1 Å, and hollows of different stacking aren't told apart. Wavenumbers are with the slab held still, so by the reduced mass the stretch of a bond to one of its atoms is too low, by up to about half where that atom is much the lighter. The layer is held still too, so the stretch of a heavy atom's bond to one of its light atoms can be several times too low. The layer's copies are spectators, and whatever the equation names is added to them. Every structure has that same count, which stay whole on the slab but are arranged anew, and its energy is taken against the layer alone, as its own search arranged it, which needn't be the lowest way. What is added can squeeze the spectators into the rest of a small cell, which can cost more than on a wide face at this coverage. Only a metal atom that is added, bare or in a complex, may bond to spectators, and not if one of its ligands is their like. Any other bond to one counts as another species, and so as another step. Whether such a layer would form, or last at a process's temperature, isn't tested here. Each reactant and product is at its lowest found, in a cell of its own with the whole layer. But SiH2I2* was sought by landing the free molecule, so a lower form may lie behind a barrier. A path may pass through such a form, and the values still count from the given one.", "the_layer_alone_in_rev-vdW-DF2": {"copies_by_their_bonds": {"C to 2 Si and 1 W": 6, "C to 3 Si": 2}, "it_rebuilds_the_face": "It moves atoms of the slab by up to about 0.9 Å."}, "search": "The learned potential PET-MAD began 18 scans and 40 guesses with the bonds half made, tried tops in 96 further arrangements of the spectators, and refined the lowest. DFT tried 3 of its lowest paths, and a lower one may exist. Moves between sites, of the spectators too, are taken to be faster than the step.", "known_errors": ["Against 15 barriers of small molecules on Ru, Rh, Ir and NiAl, derived from measurements (three are those of functionals that match molecular beams, one of them RPBE), the mean absolute error was 0.41 eV (46% of the mean size) in rev-vdW-DF2, 0.50 (55%) in r²SCAN+rVV10, 0.35 (39%) in optB88-vdW and 0.16 (18%) in RPBE. On average rev-vdW-DF2 put the 7 from the gas 0.56 eV (77%) too low, the 5 splittings on the surface 0.29 eV (31%) too low and the 3 recombinations 0.28 eV (22%) too high. In rev-vdW-DF2, 29 differences between them of over 0.2 eV (0.87 on average) were 58% off, and 86% had the right sign. So rev-vdW-DF2 missed our pass mark (0.2 eV and 25%, with differences under 50% off and 85% right in sign). RPBE met it. Trends between faces are barely tested. No measured case had a halogen, a precursor or a large ligand, or was on Mo or a silicide.", "That check is of clean faces. Among spectators only two values were checked, water's binding among O on Ru and CO's barrier to burning among O on Rh (with 0.44 of a layer, against the measured 0.5), and the mean absolute error was 0.18 eV (20% of the mean size) in rev-vdW-DF2, 0.33 (37%) in r²SCAN+rVV10, 0.18 (21%) in optB88-vdW and 0.27 (30%) in RPBE. These are too few for a pass.", "A lower arrangement may exist. A fragment that is no step's reactant has seldom had such a start.", "Of 161 random states and tops on covered faces, a search twice as long from another seed found one lower by over 0.1 eV for 29 (18%), by 1.12 eV at most, and only a higher one for 25. It found one for 1 of the 2 that had none.", "In 14 random cases with no spin in the narrower cells, VASP's r²SCAN+rVV10 gave the saddles' heights over their two ends within 0.008 eV of this program's on average (1.0% of their mean size), and 0.04 eV at worst."], "outcome": "The top is a saddle that was converged on DFT's forces, with a negative curvature along its mode. DFT relaxations from its two sides gave the structures before and after it. Those could stop at 0.05 eV/Å, so either may be a shelf and no true minimum. The saddle's mode hardly changes the reacting Si–H distance, so it's mainly another motion, such as a turn, a slide or an approach to the slab.", "top_above_the_reactants_eV": {"covered": {"r²SCAN+rVV10": 0.72, "optB88-vdW": 0.68, "RPBE": 0.73}, "clean": {"rev-vdW-DF2": 0.18, "r²SCAN+rVV10": 0.25, "optB88-vdW": 0.22, "RPBE": 0.28}}, "top_above_the_free_molecule_eV": {"covered": {"r²SCAN+rVV10": 0.1, "optB88-vdW": -0.05, "RPBE": 1.06, "signs": "differ"}, "clean": {"rev-vdW-DF2": -0.45, "r²SCAN+rVV10": -0.41, "optB88-vdW": -0.48, "RPBE": 0.46}}, "top_above_the_products_eV": {"covered": {"r²SCAN+rVV10": 1.59, "optB88-vdW": 1.64, "RPBE": 1.55}, "clean": {"rev-vdW-DF2": 1.5, "r²SCAN+rVV10": 1.71, "optB88-vdW": 1.53, "RPBE": 1.55}}, "reaction_energy_eV": {"covered": {"rev-vdW-DF2": -0.93, "r²SCAN+rVV10": -0.86, "optB88-vdW": -0.95, "RPBE": -0.82, "range": "0.13 eV, 15% of their mean size (0.09 eV without RPBE)", "signs": "agree"}, "clean": {"rev-vdW-DF2": -1.31, "r²SCAN+rVV10": -1.46, "optB88-vdW": -1.31, "RPBE": -1.27}}, "rise_of_the_top_from_the_clean_face_eV": {"r²SCAN+rVV10": 0.51, "optB88-vdW": 0.43, "RPBE": 0.6, "signs": "agree"}, "rates": {"about": "By transition-state theory, at kT/h over the highest in free energy of the top and the two sides, with no tunnelling, diffusion or count of equivalent paths. Where two fragments meet, a constant is per site, and is to be multiplied by both coverages. The adsorbate's atoms vibrate harmonically on a rigid slab, with imaginary modes and those under 50 cm⁻¹ raised to that, which understates the entropy of what is loosely bound. They leave out the layer's own vibrations and the entropy of its arrangements.", "°C": [200, 300, 400], "forward": {"rev-vdW-DF2_zero_point_change_to_the_top_eV": -0.09, "rev-vdW-DF2_prefactor_over_the_top_at_300_°C_per_s": "7.9e+11", "log10_rate_constant_per_s": {"rev-vdW-DF2": [5.9, 7.0, 7.7], "r²SCAN+rVV10": [5.2, 6.4, 7.2], "optB88-vdW": [5.6, 6.7, 7.5], "RPBE": [5.1, 6.3, 7.1], "range": [0.8, 0.7, 0.6], "range_without_RPBE": [0.7, 0.6, 0.5]}}, "backward": {"rev-vdW-DF2_zero_point_change_to_the_top_eV": -0.07, "rev-vdW-DF2_prefactor_over_the_top_at_300_°C_per_s": "3.2e+12", "log10_rate_constant_per_s": {"rev-vdW-DF2": [-3.6, -0.8, 1.2], "r²SCAN+rVV10": [-3.7, -0.8, 1.2], "optB88-vdW": [-4.2, -1.3, 0.8], "RPBE": [-3.3, -0.5, 1.4], "range": [0.9, 0.8, 0.6], "range_without_RPBE": [0.6, 0.5, 0.4]}}, "from_the_gas": {"about": "Of an ideal gas that is trapped at every collision, and then either leaves or takes this step, on 15 sites a nm². It assumes a free way to where the path begins, which may be a ready hole in the layer, so the real chance may be orders of magnitude lower.", "collisions_per_site_and_s_at_10_Pa": [4800.0, 4400.0, 4000.0], "log10_chance_per_collision_if_the_way_in_is_free": {"rev-vdW-DF2": [-4.9, -4.8, -4.6], "r²SCAN+rVV10": [-5.5, -5.3, -5.1], "optB88-vdW": [-3.9, -4.0, -4.0], "RPBE": [-15.8, -13.7, -12.3], "range": [11.9, 9.7, 8.3], "range_without_RPBE": [1.6, 1.3, 1.1]}}}, "in_rev-vdW-DF2": {"apart": {"SiH2I2*": "no bond to the slab", "H*": "H to 1 Si", "SiHI2*": "Si to 1 Si"}, "along_the_path": {"before": {"eV_against_the_top_on_the_structures_mesh": -0.33, "parting_Si2–H3_Å": 1.49, "bonded": "no bond to the slab"}, "top": {"eV_against_the_top_on_the_structures_mesh": 0.0, "parting_Si2–H3_Å": 1.53, "bonded": "Si to 1 Si; H to 1 Si"}, "after": {"eV_against_the_top_on_the_structures_mesh": -0.39, "parting_Si2–H3_Å": 2.1, "bonded": "Si to 1 Si; H to 1 Si (×2)"}}, "at_the_top": {"bonds_to_the_slab_Å": {"Si2–Si(s)": [2.73], "H4–Si(s)": [1.88]}, "own_bonds_Å": {"I1–Si2": 2.5, "Si2–H3": 1.53, "Si2–H4": 1.59, "Si2–I5": 2.55}, "bader_charge_e": -0.29, "bader_charges_e": {"I1": -0.43, "Si2": 1.79, "H3": -0.62, "H4": -0.56, "I5": -0.48}, "work_function_eV": {"the_layer_alone": 3.92, "with_it": 4.71}, "wavenumbers_cm-1": "73i 14 23 37 55 75 160 230 319 468 581 689 818 1292 1809", "to_the_nearest_spectators_Å": ["H3–H(l) 2.40", "H4–C(l) 3.01", "I1–H(l) 3.09"], "structure_Å": "I1 0.00 0.00 2.60; Si2 1.98 1.24 1.71; H3 1.55 2.70 1.52; H4 3.13 0.41 1.00; I5 3.44 1.69 3.75; Si(s) 1.02 0.62 -0.77; Si(s) 4.04 -0.54 -0.35; H(l) 2.91 4.66 1.25; C(l) 4.90 -1.98 0.58; H(l) 1.87 -2.22 1.53"}}, "notes": ["In RPBE the reactant lies above the free molecule at this structure, so barriers and rates from that state mean little there."], "doubts": ["The barrier to getting through the layer from the gas has no estimate here, and may be what limits this step.", "Some of these results are doubtful; see the notes after them."], "notes_on_the_results": {"doubts": ["SiH2I2*, with the layer, moves an atom of the slab by about 0.95 Å, so it doesn't simply lie on the face as that was cut.", "H*, with the layer, moves an atom of the slab by about 0.94 Å, so it doesn't simply lie on the face as that was cut.", "SiHI2*, with the layer, moves an atom of the slab by about 1.51 Å, so it doesn't simply lie on the face as that was cut.", "In rev-vdW-DF2 2 of 5 starts of SiHI2* on the clean face didn't stay as they were. The lowest of those became SiI2* + H*, 0.41 eV below the given state, which may be short-lived.", "The top, with the layer, moves an atom of the slab by about 1.3 Å, so it doesn't simply lie on the face as that was cut."]}, "run_times": ["a search for a fragment's layers with the learned potential PET-MAD (120 atoms): 2,412 s on 16 vCPUs (AMD EPYC).", "anneals by molecular dynamics, and relaxations with a learned potential, and not DFT (100 atoms): 102 s on one shared H100.", "relaxations with a learned potential, and not DFT (100 atoms): 1 s on one shared H100.", "rev-vdW-DF2 relaxation of a slab in our DFT code, 5 runs (100 atoms): 79 to 111 s each on 16 vCPUs (AMD EPYC).", "rev-vdW-DF2 single point on a slab in our DFT code, with a search for lower electronic states, 4 runs (100 to 105 atoms): 33 to 850 s each on 16 vCPUs (AMD EPYC, Intel Xeon).", "a search for a fragment's poses with the learned potential PET-MAD (89 atoms): 413 s on 16 vCPUs (AMD EPYC).", "a search for a step's saddles with the learned potential PET-MAD, 2 runs (89 to 105 atoms): 2,035 to 2,688 s each on 16 vCPUs (AMD EPYC, Intel Xeon).", "a search for a fragment's poses among spectators with the learned potential PET-MAD (105 atoms): 695 s on 16 vCPUs (Intel Xeon).", "rev-vdW-DF2 search for a saddle and its ends in our DFT code, with the learned potential PET-MAD choosing the steps, 2 runs (105 atoms): 2,313 to 3,149 s each on 16 vCPUs (AMD EPYC, Intel Xeon).", "r²SCAN+rVV10 single point on a slab in our DFT code, with a search for lower electronic states, 2 runs (100 to 105 atoms): 112 to 154 s each on 16 vCPUs (AMD EPYC).", "optB88-vdW single point on a slab in our DFT code, with a search for lower electronic states, 2 runs (100 to 105 atoms): 148 to 198 s each on 16 vCPUs (Intel Xeon).", "RPBE single point on a slab in our DFT code, with a search for lower electronic states, 2 runs (100 to 105 atoms): 37 to 128 s each on 16 vCPUs (AMD EPYC, Intel Xeon).", "rev-vdW-DF2 relaxation of a held top in our DFT code, with the learned potential PET-MAD choosing the steps (105 atoms): 78 s on 16 vCPUs (AMD EPYC).", "rev-vdW-DF2 force constants of an adsorbate by finite differences in our DFT code (105 atoms): 408 s on 16 vCPUs (AMD EPYC)."]}